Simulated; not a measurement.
{"formula": "Hf2ZrAu4Sn4", "space_group": "I-42m", "property": "effective masses", "method": {"name": "r²SCAN without spin–orbit coupling or phonons, as the bare bands' conductivity masses, averaged over each edge's carriers at 300 K", "program": "The DFT code and BoltzTraP2 26.3.1", "known_error": "In our tests against HSE06 with spin–orbit coupling, r²SCAN's mean masses were 8% off for the electrons of 12 semiconductors and 13% off for the holes of nine, which were mostly too light."}, "notes": ["A carrier's mass is the harmonic mean over directions.", "The distance to the next band is the least at one k-point, among the states within 0.1 eV of the edge.", "Spin–orbit coupling on its heavy atoms can change the masses markedly.", "Values are capped at 50 mₑ. A heavier mass is only rough, and the interpolation's noise can make it far too light.", "Coordinates of k are in the reciprocal axes of the conventional cell.", "The remaining notes are on the crystal's structure and ground state.", "In an intermetallic compound, boride, carbide or silicide of a transition metal, the gap in r²SCAN can be too wide as well as too narrow."], "values": {"electron_mass_mₑ": 0.61, "electron_masses_by_direction_mₑ": {"in the ab plane": 1.0, "along c": 0.34}, "electron_density_of_states_mass_mₑ": 1.4, "effective_density_of_conduction_states_at_300_K_per_cm3": 4e+19, "conduction_bottom_at": "zone-boundary point k = (0, 0, 1)", "distance_to_the_next_conduction_band_eV": 0.0, "hole_mass_mₑ": 0.45, "hole_masses_by_direction_mₑ": {"in the ab plane": 0.3, "along c": "over 50"}, "hole_density_of_states_mass_mₑ": 1.3, "effective_density_of_valence_states_at_300_K_per_cm3": 3.9e+19, "valence_top_at": "zone-boundary point k = (0.5, 0.5, 0)", "distance_to_the_next_valence_band_eV": 0.43}, "structure": {"cell": {"a": 6.439, "c": 12.78}, "sites": [["Hf", "4d", 0, 0.5, 0.25], ["Zr", "2a", 0, 0, 0], ["Au", "8i", 0.2393, 0.2393, 0.129], ["Sn", "4c", 0, 0.5, 0], ["Sn", "4e", 0, 0, 0.2655]], "relaxed_in": "r²SCAN", "starting_structure": "a calculated one from the Open Quantum Materials Database"}, "ground_state": {"method": "r²SCAN", "program": "dft", "energy_above_hull_meV_per_atom": 2, "magnetic_order": "none"}, "notes_on_the_results": {"notes": ["Holes, whose edge lies at the zone-boundary point k = (0.5, 0.5, 0): 0.30 mₑ in the ab plane and 57 along c, with a harmonic mean of 0.45. Their density-of-states mass, with all bands and valleys, is 1.35 mₑ. At the edge's own wavevector, the next band lies 0.51 eV lower. Among the states within 0.1 eV of the edge, that vertical distance falls to about 0.43 eV."]}, "run_times": {"this_property": ["r²SCAN single point with band energies, 2 runs (11 atoms, 5×5×5 k-mesh): 26 s (bands at 1 k-point) and 39 s (bands at 27 k-points) on 4 vCPUs (Intel Xeon).", "r²SCAN single point with band energies, 5 runs (11 atoms, 5×5×5 k-mesh): from 20 s (bands at 320 k-points) to 45 s (bands at 246 k-points) on 16 vCPUs, summing to 2.9 min.", "BoltzTraP2, band interpolation and Boltzmann transport (11 atoms, 7 bands, 642 irreducible k-points): 13 s on 4 vCPUs (AMD EPYC).", "Together these used 51 vCPU-minutes."]}}